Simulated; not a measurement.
{"formula": "Cs5Eu2F13", "space_group": "C2/m", "property": "relaxed structure and formation energy", "method": {"name": "r²SCAN", "program": "dft", "known_error": "On oxides and halides in our tests, it missed measured formation enthalpies by 0.07 eV per atom and volumes by 1% on average. Its competing phases and elements may have used any of our builds. Put on one zero, their energies agreed within 0.13 meV per atom in nine of ten, but about one magnetic run in fifty ended in another state."}, "notes": ["A learned potential took the relaxation's first steps, and DFT finished it. No distortion of lower symmetry was looked for, except any that an order of spins or orbitals brings, so the crystal may be unstable against one.", "The hull is built from a list of measured and predicted phases of these elements, in the same method. Most of those were relaxed by a learned potential and then loosely by DFT, which in a few left the potential's cell as it was.", "A label such as Cs1 counts that element's sites, in the structure's order.", "The formation energy is relative to bcc Cs, distorted bcc Eu (antiferromagnetic in r²SCAN) and F₂ molecules.", "Our list of phases has no other structure of this formula, so none was compared.", "r²SCAN can make the volume of a compound of divalent Eu 5% too small. It also binds trivalent Eu too weakly, by about 0.6 eV for each Eu atom beyond its usual error, in our test against measurement.", "r²SCAN can choose the wrong magnetic order in a metal."], "caution": "Some of these results are doubtful; see the notes after them.", "values": {"formation_energy_eV_per_atom": -3.097, "energy_above_hull_meV_per_atom": 10, "cohesive_energy_eV_per_atom": 4.06, "band_gap_eV": 0.0, "states_at_fermi_level_per_eV_per_atom": 0.49, "unenhanced_sommerfeld_coefficient_mJ_per_K2_per_mol_of_atoms": 1.16, "density_g_per_cm3": 4.4, "volume_Å3_per_atom": 22.91, "magnetic_order": "ferromagnetic", "kind_of_order_is_decided_in_this_method": false, "net_moment_μB_per_formula_unit": 10.0, "dimensions_of_bonding": 3, "is_polar": false, "nearest_neighbours_Å": {"Eu–F": 2.17, "Cs–F": 2.9}, "neighbours": {"Cs1": "8 F (4 at 2.99 and 4 at 3.17 Å)", "Cs2": "6 F (4 at 2.90 and 2 at 3.00 Å) [distorted CsF₆ trigonal prism]", "Cs3": "8 F at 2.95 to 3.11 Å [distorted CsF₈ cube]", "Eu": "7 F at 2.17 to 2.32 Å", "F1": "2 Eu at 2.32 Å (180° apart)", "F2, F3 and F4": "1 Eu at 2.17 to 2.24 Å and 3 Cs at 2.90 to 3.17 Å"}, "lowest_mixture_of_other_formulas": [{"formula": "Cs2EuF6", "space_group": "P-3m1", "share_of_atoms": 0.675, "formation_energy_eV_per_atom": -3.133, "structure_is_from": "Alexandria"}, {"formula": "Cs3EuF6", "space_group": "P2_1/c", "share_of_atoms": 0.25, "formation_energy_eV_per_atom": -3.356, "structure_is_by_analogy": true}, {"formula": "CsF2", "space_group": "I4/mmm", "share_of_atoms": 0.075, "formation_energy_eV_per_atom": -2.049, "structure_is_from": "Alexandria"}], "energy_above_that_mixture_meV_per_atom": 10}, "structure": {"cell": {"a": 13.821, "b": 6.699, "c": 9.986, "beta": 97.58}, "sites": [["Cs", "2a", 0, 0, 0], ["Cs", "4i", 0.1502, 0, 0.4289], ["Cs", "4i", 0.2813, 0, 0.853], ["Eu", "4i", 0.4283, 0, 0.2768], ["F", "2d", 0, 0.5, 0.5], ["F", "8j", 0.0439, 0.2896, 0.2513], ["F", "8j", 0.131, 0.3026, 0.8964], ["F", "8j", 0.1718, 0.2931, 0.6439]], "relaxed_in": "r²SCAN", "before_relaxation": {"source": "a guess, made by putting other elements into another crystal's structure, and relaxing or resizing it with learned potentials", "space_group": "C2/m", "cell": {"a": 13.854, "b": 6.678, "c": 9.943, "beta": 97.63}, "sites": [["Cs", "2a", 0, 0, 0], ["Cs", "4i", 0.1489, 0, 0.4287], ["Cs", "4i", 0.2847, 0, 0.8503], ["Eu", "4i", 0.4266, 0, 0.2748], ["F", "2d", 0, 0.5, 0.5], ["F", "8j", 0.0441, 0.2891, 0.2492], ["F", "8j", 0.1324, 0.3026, 0.8987], ["F", "8j", 0.174, 0.2924, 0.6436]]}}, "notes_on_the_results": {"notes": ["The states at the Fermi level are averaged over about 0.1 eV. Its bands overlap so little that this average may be what gives it most of them, so they and the Sommerfeld coefficient are only rough.", "Through its 7 F, Eu shares a corner with 1 Eu. That count leaves out Cs.", "The relaxed crystal is itself among the listed phases, one built by analogy with a form of Na₅Zr₂F₁₃.", "Its Eu has a moment of about 6 μB, which marks it as trivalent, or nearly so. The real trivalent ion has no moment in its ground state, since its orbital moment, which is left out here, cancels its spin. r²SCAN also puts its one empty majority-spin 4f level at or just above the Fermi level, which closes any real gap or makes it far too narrow.", "The magnetic order is undecided, since the lowest states are too close to rank with confidence.", "Any gap is under 0.05 eV, as the valence and conduction bands touch or nearly do. r²SCAN puts europium's filled 4f states too high, which often closes a gap, and then makes its magnetic order unreliable. In that functional the crystal's electrons nearly fill whole bands, so the real one may well be a semiconductor."]}, "run_times": {"relaxation_and_ground_state": ["The learned potential PET-OMat, first guess at the structure, which DFT may not use (20 atoms): 11 s on 4 vCPUs (AMD EPYC).", "r²SCAN single point (20 atoms, 24 k-points, spin-polarised): 67 s on 4 vCPUs (Intel Xeon).", "r²SCAN single point, 17 runs (spin-polarised): from 7 s (20 atoms, 64 k-points, light settings) to 53 s (40 atoms, 32 k-points, light settings) on 16 vCPUs, summing to 6.1 min.", "r²SCAN relaxation (20 atoms, 100 k-points, spin-polarised, 6 steps): 89 s on 16 vCPUs (Intel Xeon).", "r²SCAN single point with band energies, 2 runs (20 atoms, 200 k-points, spin-polarised): 22 s (bands at 25 k-points) and 2.2 min (bands at 156 k-points) on 16 vCPUs.", "Together these used 2.8 vCPU-hours."]}}